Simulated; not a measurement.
{"formula": "ZrCuSn2", "space_group": "P4/nmm", "property": "orbital make-up of the electronic states", "method": {"name": "r²SCAN, with Löwdin's projections of the states", "program": "our DFT code", "known_error": "In our tests on 61 crystals, our DFT code and VASP agreed within 0.05 eV on a centre and 1 point on a share nine times in ten, but another choice of orbitals often changes a share by 10 to 60% of itself, and typically moves a centre by 0.1 eV, or by 0.3 for an early metal's d and 0.7 for a metal's p."}, "notes": ["Our DFT code projects the states on free atoms' orbitals, made orthogonal by Löwdin's method, and our own script averages over energy, so counts and shares are approximate.", "A shell's centre is the mean energy of the middle 80% of its filled states, over all its element's atoms, and its marks are the means around their 10% and 90% points. Its count includes its share of the bonds, so a formally empty shell has one too.", "Energies are from the Fermi level, and states are counted down to −12 eV, or −17 for Zr 4d, Sn 5s and Sn 5p. A shell may have gaps between its marks, so its centre is a mean and needn't be a level. Weight in a distant band can pull a mark far out, and the centre too.", "Densities of states are of both spins, and are converged to about 5%, except beside narrow peaks and in dips. Those at the Fermi level are averaged over about 0.1 eV, so beside a steep edge they take in its tail.", "The rest of the states lies in shells that aren't named, such as most elements' outer s, or in no orbital, as between the atoms. Most metals' empty p shells aren't projected on, so their neighbours' counts and shares take in part of that weight.", "These states are calculated without spin–orbit coupling, which would split Sn 5p."], "structure": {"origin_choice": 2, "cell": {"a": 4.162, "c": 9.271}, "sites": [["Zr", "2c", 0.25, 0.25, 0.2489], ["Cu", "2a", 0.75, 0.25, 0], ["Sn", "2b", 0.75, 0.25, 0.5], ["Sn", "2c", 0.25, 0.25, 0.8289]], "relaxed_in": "r²SCAN", "starting_structure": "a calculated one from the Materials Cloud three-dimensional crystals database, as copied in the data set Massive Atomic Diversity"}, "values": {"filled_shells": {"Zr 4d": {"electrons_per_atom": 3.3, "centre_eV": -2.04, "lower_mark_eV": -6.0, "upper_mark_eV": -0.3}, "Cu 3d": {"electrons_per_atom": 9.7, "centre_eV": -3.3, "lower_mark_eV": -4.2, "upper_mark_eV": -2.2}, "Sn 5s": {"electrons_per_atom": 1.4, "centre_eV": -7.69, "lower_mark_eV": -10.1, "upper_mark_eV": -3.1}, "Sn 5p": {"electrons_per_atom": 2.9, "centre_eV": -3.13, "lower_mark_eV": -7.0, "upper_mark_eV": -0.9}}, "states_at_the_fermi_level_per_eV_per_atom": 0.49, "mean_states_per_eV_per_atom_in_ranges_from_the_fermi_level": {"−1.5 to 0 eV": 0.53, "−0.3 to 0 eV": 0.53, "0 to 0.3 eV": 0.36, "0 to 1.5 eV": 0.29}, "shares_at_the_fermi_level_percent": {"Zr 4d": 55, "Sn 5p": 28, "Cu 3d": 6, "Sn 5s": 3, "the rest": 8}, "states_at_the_fermi_level_per_eV_per_atom_of_its_element": {"Zr 4d": 1.07, "Cu 3d": 0.12, "Sn 5s": 0.033, "Sn 5p": 0.27}}, "ground_state": {"method": "r²SCAN", "program": "our DFT code", "energy_above_hull_meV_per_atom": 0, "magnetic_order": "none"}, "notes_on_the_results": {"notes": ["Within 1.5 eV of the Fermi level the density of states, per eV and atom and averaged over about 0.1 eV, is highest (0.83) at the lower end of that range. Within 1.5 eV of the Fermi level it is lowest (0.20) at +0.45 eV."]}, "run_times": {"this_property": ["Our DFT code, r²SCAN single point with density of states (8 atoms, 324 k-points, 1,792-point k-mesh for the density of states): 19 s on 16 vCPUs (Intel Xeon)."]}}